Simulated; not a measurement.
{"fragment": "Ir(CH2CHCH2)", "formula": "IrC3H5", "face": "Ir(111)", "about": "Part of a network of reactions for the thermal atomic layer deposition of Ir on itself. The slab was cut from the crystal at rev-vdW-DF2's lattice (a = 3.859 Å), and is 11.1 Å thick, with its lowest 67% of atoms held. In rev-vdW-DF2's tests of this slab with Cl, CO and an adatom, a finer k-mesh than the energies' moved an energy of adsorption by up to 0.02 eV (1.0%), a wider cell (where the site was the same) by 0.05 eV (2.3%), and more held layers by 0.06 eV (2.9%), where the percentages are of those energies' mean size.", "method": "Plane-wave PAW DFT. rev-vdW-DF2 made the structures and vibrations, from starts that learned potentials proposed, and r²SCAN+rVV10, optB88-vdW and RPBE are single points on those structures. optB88-vdW is close kin to rev-vdW-DF2, so their agreement shows little, and RPBE has no dispersion, so it binds large fragments too weakly. A star marks what is adsorbed. Each fragment is alone in its cell on a clean face, where a film that grows is crowded and rough. Energies are electronic, with no zero-point energy unless they say so. The slab is Ir96, with its lowest 64 atoms held, in a cell of 1.03 nm² by 30 Å, with a dipole correction. Its k-mesh is 2×2 shifted for structures and 3×3 shifted for energies, which are extrapolated from a Gaussian smearing of 0.2 eV. Each energy had a search for lower electronic states. rev-vdW-DF2's also tested for a magnet, and the other methods have spin only where it found one. Free molecules and solids were relaxed in rev-vdW-DF2 too, in cells and meshes of their own, and each method has one cutoff for them and the slab. Atoms count as bonded within 1.22 times the sum of their covalent radii plus 0.1 Å, and hollows of different stacking aren't told apart. Wavenumbers are with the slab held still, so by the reduced mass the stretch of a bond to one of its atoms is too low, by up to about half where that atom is much the lighter.", "search": "The learned potential PET-MAD relaxed 112 starts, which were made by docking it at random sites. It then tried 64 changes to the lowest. Another learned potential relaxed 144 more starts. DFT relaxed 5 of the proposed structures.", "known_errors": ["Against 9 binding energies of H, O and small molecules on Ru, Rh and Ir, derived from measurements, the mean absolute error was 0.33 eV (29% of the mean size) in rev-vdW-DF2, 0.49 (43%) in r²SCAN+rVV10, 0.33 (29%) in optB88-vdW and 0.29 (25%) in RPBE. In rev-vdW-DF2, all of them were too strong. RPBE's error is mostly that of NH₃ and two alkanes, which it binds too weakly or not at all. In rev-vdW-DF2, 7 differences between them of over 0.2 eV (0.61 on average) were 25% off, and 100% had the right sign. So rev-vdW-DF2 missed our pass mark (0.2 eV and 25%, with differences under 50% off and 85% right in sign). Trends between faces are barely tested. No measured case had a halogen, a precursor or a large ligand, or was on Mo or a compound.", "In all 26 whole reactions that were checked against tabulated enthalpies (of metal halides, carbonyls and RuO₄), all four methods put the way from the gaseous precursor to the film too far uphill, by a mean 1.6 to 1.9 eV a molecule (47% to 57% of the mean size). Their spread doesn't show this error, and how it's shared among the steps is unknown.", "A random 75 early fragments were searched again, about three times as hard and from another seed. In rev-vdW-DF2 that found a state over 0.1 eV lower (3% of a mean formation energy) in 6 of them, by at most 0.8 eV. The larger ones among them had had about 50 to 65 starts on PET-MAD, where later ones have 112."], "first_starts_that_became_something_else_on_PET-MAD": {"IrH(CH2CHCH)*": 1, "Ir(CH2CCH2)* + H*": 1}, "formation_energy_eV": {"reaction": "Ir(solid) + 3 CH4(g) → Ir(CH2CHCH2)* + 3.5 H2(g)", "rev-vdW-DF2": 2.88, "r²SCAN+rVV10": 3.06, "optB88-vdW": 2.8, "RPBE": 3.53, "range": "0.73 eV, 24% of their mean size (0.26 eV without RPBE)", "signs": "agree"}, "in_rev-vdW-DF2": {"bonded": "Ir to 3 Ir", "bonds_to_the_slab_Å": {"Ir1–Ir(s)": [2.43, 2.58, 2.6]}, "own_bonds_Å": {"Ir1–C2": 2.15, "C2–H3": 1.09, "C2–H4": 1.09, "Ir1–C5": 2.13, "C2–C5": 1.43, "C5–H6": 1.09, "Ir1–C7": 2.15, "C5–C7": 1.43, "C7–H8": 1.09, "C7–H9": 1.09}, "bader_charge_e": 0.18, "bader_charges_e": {"Ir1": 0.21, "C2": -0.12, "H3": 0.06, "H4": 0.06, "C5": -0.08, "H6": 0.06, "C7": -0.12, "H8": 0.06, "H9": 0.06}, "work_function_eV": {"clean": 5.75, "with_it": 4.74}, "d_band_centre_of_the_bonded_atoms_when_clean_eV": -2.13, "largest_move_of_a_slab_atom_Å": 0.12, "wavenumbers_cm-1": "43 45 90 99 104 140 352 392 397 519 721 739 882 903 913 936 994 1172 1190 1365 1440 1446 3017 3019 3064 3111 3114", "poses_and_their_eV_above_it_on_the_structures_mesh": [["Ir to 3 Ir", 0.0], ["Ir to 3 Ir", 0.05], ["Ir to 3 Ir; C to 1 Ir", 0.16], ["Ir to 3 Ir; C to 1 Ir (×2)", 0.47]], "structure_Å": "Ir1 0.00 0.00 1.96; C2 0.95 -0.87 3.68; H3 1.95 -0.42 3.71; H4 0.93 -1.96 3.76; C5 -0.20 -0.12 4.08; H6 -1.11 -0.63 4.41; C7 -0.24 1.26 3.68; H8 -1.18 1.81 3.77; H9 0.67 1.87 3.71; Ir(s) -1.34 -0.73 0.06; Ir(s) 0.11 1.75 0.04; Ir(s) 1.56 -0.73 0.04"}, "run_times": ["a search for a fragment's poses with the learned potential PET-MAD (105 atoms): 838 s on 16 vCPUs (AMD EPYC).", "relaxations with a learned potential, and not DFT (105 atoms): 25 s on one shared H100.", "rev-vdW-DF2 relaxation of a slab, 6 runs (96 to 105 atoms): 58 to 443 s each on 16 vCPUs (AMD EPYC).", "rev-vdW-DF2 single point on a slab, with a search for lower electronic states, 3 runs (96 to 105 atoms): 37 to 904 s each on 16 vCPUs (AMD EPYC).", "r²SCAN+rVV10 single point on a slab, with a search for lower electronic states, 2 runs (96 to 105 atoms): 276 to 458 s each on 16 vCPUs (AMD EPYC).", "optB88-vdW single point on a slab, with a search for lower electronic states, 2 runs (96 to 105 atoms): 70 to 142 s each on 16 vCPUs (AMD EPYC).", "RPBE single point on a slab, with a search for lower electronic states, 2 runs (96 to 105 atoms): 52 to 113 s each on 16 vCPUs (AMD EPYC).", "rev-vdW-DF2 force constants of an adsorbate by finite differences in the DFT code, 2 runs (105 atoms): 1,078 to 1,097 s each on 16 vCPUs (AMD EPYC)."]}